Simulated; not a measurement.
{"formula": "Pb2GeI6", "space_group": "R-3m", "property": "spin–orbit splittings at the band edges", "method": {"name": "r²SCAN with spin–orbit coupling", "program": "dft", "known_error": "In our tests on 11 semiconductors with no atom heavier than tellurium, r²SCAN's split-off energies were typically 5% under the measured ones (in Carrier and Wei, arXiv:cond-mat/0403409), while its gaps are usually too narrow, and its spin splittings have had only one test against measurement (Sakano et al., arXiv:1205.3005)."}, "notes": ["The bands, and so the gap, were made self-consistent with spin–orbit coupling, with no atom moved.", "The crystal has an inversion, which with time reversal keeps every level twofold, so no band's spins are split.", "Coordinates of k are in the reciprocal axes of the conventional cell.", "The remaining notes are on the crystal's structure and ground state.", "Without spin–orbit coupling, the gap in r²SCAN+rVV10 of a halide of Tl or Pb is typically about 10% too narrow.", "With spin–orbit coupling a gap in r²SCAN+rVV10 is usually too narrow, so it needn't be nearer the real one than the gap without."], "structure": {"cell": {"a": 4.427, "c": 63.453}, "sites": [["Pb", "6c", 0, 0, 0.4429], ["Ge", "3a", 0, 0, 0], ["I", "6c", 0, 0, 0.0788], ["I", "6c", 0, 0, 0.1929], ["I", "6c", 0, 0, 0.3072]], "relaxed_in": "r²SCAN+rVV10", "starting_structure": "a calculated one, made by putting other elements into a structure from the Materials Project or the Crystallography Open Database and relaxing it with the learned potential PET-OMat"}, "values": {"r²SCAN_gap_without_the_coupling_eV": 2.05, "r²SCAN_gap_with_the_coupling_eV": 1.81, "valence_top_at": "zone-boundary point k = (0, 0, 1.5)", "conduction_bottom_at": "zone-boundary point k = (0, 0, 1.5)", "valence_spin_splitting_meV": 0, "valence_spin_splitting_coefficient_α_eV_Å": 0, "conduction_spin_splitting_meV": 0, "conduction_spin_splitting_coefficient_α_eV_Å": 0}, "ground_state": {"method": "r²SCAN+rVV10", "program": "dft", "energy_above_hull_meV_per_atom": 12, "magnetic_order": "none"}, "notes_on_the_results": {"notes": ["Without the coupling, neither edge is a threefold level that lies clear of the other bands, so no split-off energy is given."]}, "run_times": {"this_property": ["r²SCAN single point, 2 runs (9 atoms): 6 s (25 k-points) and 14 s (169 k-points) on 4 vCPUs (Intel Xeon).", "r²SCAN single point with band energies, 3 runs (9 atoms, 25 k-points): from 13 s (bands at 18 k-points) to 19 s (bands at 36 k-points) on 4 vCPUs (Intel Xeon), summing to 49 s.", "r²SCAN+SOC single point with band energies (9 atoms, 25 k-points, with a search for the band edges over many further k-points): 13 s on 16 vCPUs (Intel Xeon).", "Together these used 8.1 vCPU-minutes."]}}